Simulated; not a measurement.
{"step": "Mo(C2H5)F3* → MoF3* + C2H5*", "face": "Mo(110)", "about": "Part of a network of reactions for the thermal atomic layer deposition of Mo on itself. The slab was cut from the crystal at rev-vdW-DF2's lattice (a = 3.149 Å), and is 6.7 Å thick, with its lowest 50% of atoms held. In rev-vdW-DF2's tests of this slab with Cl, CO and an adatom, a finer k-mesh than the energies' moved an energy of adsorption by up to 0.03 eV (1.5%), a wider cell (where the site was the same) by 0.02 eV (0.8%), and more held layers by 0.02 eV (0.9%), where the percentages are of those energies' mean size. ", "method": "Plane-wave PAW DFT in our DFT code. rev-vdW-DF2 made the structures and vibrations, from starts that learned potentials proposed, and r²SCAN+rVV10, optB88-vdW and RPBE are single points on those structures. optB88-vdW is close kin to rev-vdW-DF2, so their agreement shows little, and RPBE has no dispersion, so it binds large fragments too weakly. A star marks what is adsorbed. Each fragment is alone in its cell on a clean face, where a film that grows is crowded and rough. Energies are electronic, with no zero-point energy unless they say so. The slab is Mo64, with its lowest 32 atoms held, in a cell of 1.12 nm² by 25 Å, with a dipole correction. Its k-mesh is 2×2 shifted for structures and 3×3 for energies, which are extrapolated from a Gaussian smearing of 0.2 eV. Each energy had a search for lower electronic states. rev-vdW-DF2's also tested for a magnet, and the other methods have spin only where it found one. Wavenumbers are with the slab held still, so by the reduced mass the stretch of a bond to one of its atoms is too low, by up to about half where that atom is much the lighter. Reactants and products are each at their lowest found, and apart, from runs that aren't among those timed here. Atoms count as bonded within 1.22 times the sum of their covalent radii plus 0.1 Å, and hollows of different stacking aren't told apart.", "search": "The learned potential PET-MAD began 18 scans and 40 guesses with the bonds half made, and refined the lowest, which it also tried at 24 other places. Another learned potential climbed from 32 copies of the lowest tops. DFT tried 4 of the lowest paths, and a lower one may exist. Moves between sites and conformers are taken to be faster than the step. One calculator jumped between all these structures, which is the likely cause of any warning on its trajectory's energy.", "known_errors": ["Against 15 barriers of small molecules on Ru, Rh, Ir and NiAl, derived from measurements (three are those of functionals that match molecular beams, one of them RPBE), the mean absolute error was 0.41 eV (46% of the mean size) in rev-vdW-DF2, 0.50 (55%) in r²SCAN+rVV10, 0.35 (39%) in optB88-vdW and 0.16 (18%) in RPBE. On average rev-vdW-DF2 put the 7 from the gas 0.56 eV (77%) too low, the 5 splittings on the surface 0.29 eV (31%) too low and the 3 recombinations 0.28 eV (22%) too high. In rev-vdW-DF2, 29 differences between them of over 0.2 eV (0.87 on average) were 58% off, and 86% had the right sign. So rev-vdW-DF2 missed our pass mark (0.2 eV and 25%, with differences under 50% off and 85% right in sign). RPBE met it. Trends between faces are barely tested. No measured case had a halogen, a precursor or a large ligand, or was on Mo or a silicide.", "In all 26 whole reactions that were checked against tabulated enthalpies (of metal halides, carbonyls and RuO₄), all four methods put the way from the gaseous precursor to the film too far uphill, by a mean 1.6 to 1.9 eV a molecule (47% to 57% of the mean size). Their spread doesn't show this error, and how it's shared among the steps is unknown.", "A random 162 steps were searched again on PET-MAD alone, about three times as hard and from another seed. In rev-vdW-DF2 its top was over 0.1 eV lower (about 14% of a typical barrier) in 24, and that much higher in 11. Only 10 of the lower ones were converged saddles that lead to the products, and those were at most 0.5 eV lower.", "As a test of the program alone, VASP made r²SCAN+rVV10 single points on the same structures for 1099 steps of smaller fragments without spin. Its barriers differed from our DFT code's by a mean 0.004 eV (0.6% of their mean size), and by at most 0.03."], "outcome": "The top is a saddle that was converged on DFT's forces, with a negative curvature along its mode. DFT relaxations from its two sides gave the structures before and after it. Those could stop at 0.05 eV/Å, so either may be a shelf and no true minimum.", "top_above_the_reactants_eV": {"rev-vdW-DF2": 0.48, "r²SCAN+rVV10": 0.59, "optB88-vdW": 0.48, "RPBE": 0.46, "range": "0.13 eV, 26% of their mean size (0.11 eV without RPBE)"}, "reaction_energy_eV": {"rev-vdW-DF2": -0.32, "r²SCAN+rVV10": -0.28, "optB88-vdW": -0.23, "RPBE": -0.35, "range": "0.12 eV, 41% of their mean size (0.09 eV without RPBE)", "signs": "agree"}, "rates": {"about": "By transition-state theory, at kT/h over the highest in free energy of the top and the two sides, with no tunnelling, diffusion or count of equivalent paths. Where two fragments meet, a constant is per site, and is to be multiplied by both coverages. The adsorbate's atoms vibrate harmonically on a rigid slab, with imaginary modes and those under 50 cm⁻¹ raised to that, which understates the entropy of what is loosely bound.", "°C": [200, 300, 400], "forward": {"rev-vdW-DF2_zero_point_change_to_the_top_eV": -0.04, "rev-vdW-DF2_prefactor_over_the_top_at_300_°C_per_s": "1.1e+13", "log10_rate_constant_per_s": {"rev-vdW-DF2": [8.3, 9.2, 9.8], "r²SCAN+rVV10": [7.1, 8.1, 8.9], "optB88-vdW": [8.3, 9.1, 9.8], "RPBE": [8.5, 9.3, 9.9], "range": [1.4, 1.2, 1.0], "range_without_RPBE": [1.2, 1.1, 0.9]}}, "backward": {"rev-vdW-DF2_zero_point_change_to_the_top_eV": -0.02, "rev-vdW-DF2_prefactor_over_the_top_at_300_°C_per_s": "2.4e+13", "log10_rate_constant_per_s": {"rev-vdW-DF2": [5.0, 6.5, 7.6], "r²SCAN+rVV10": [4.2, 5.9, 7.1], "optB88-vdW": [6.0, 7.3, 8.3], "RPBE": [4.9, 6.4, 7.5], "range": [1.8, 1.4, 1.2], "range_without_RPBE": [1.8, 1.4, 1.2]}}}, "in_rev-vdW-DF2": {"apart": {"Mo(C2H5)F3*": "Mo to 4 Mo; C to 1 Mo; H to 1 Mo; F to 1 Mo (×3)", "MoF3*": "Mo to 4 Mo; F to 1 Mo (×2)", "C2H5*": "C to 3 Mo; H to 1 Mo (×3); C to 1 Mo"}, "along_the_path": {"before": {"eV_against_the_top_on_the_structures_mesh": -0.34, "parting_Mo1–C2_Å": 2.17, "bonded": "Mo to 4 Mo; C to 1 Mo; H to 1 Mo; F to 1 Mo (×2)"}, "top": {"eV_against_the_top_on_the_structures_mesh": 0.0, "parting_Mo1–C2_Å": 2.38, "bonded": "Mo to 4 Mo; C to 1 Mo; H to 1 Mo; F to 1 Mo (×2)"}, "after": {"eV_against_the_top_on_the_structures_mesh": -0.66, "parting_Mo1–C2_Å": 3.64, "bonded": "Mo to 4 Mo; C to 3 Mo; H to 1 Mo (×3); C to 1 Mo; F to 1 Mo (×2)"}}, "at_the_top": {"bonds_to_the_slab_Å": {"Mo1–Mo(s)": [2.5, 2.69, 2.94, 2.95], "C2–Mo(s)": [2.38], "H3–Mo(s)": [2.17], "F9–Mo(s)": [2.14], "F11–Mo(s)": [2.15]}, "own_bonds_Å": {"Mo1–C2": 2.38, "C2–H3": 1.14, "C2–C5": 1.53, "Mo1–F9": 2.06, "Mo1–F10": 1.91, "Mo1–F11": 2.07}, "bader_charge_e": -1.16, "bader_charges_e": {"Mo1": 1.27, "C2": -0.4, "C5": 0.0, "F9": -0.69, "F10": -0.62, "F11": -0.69}, "work_function_eV": {"clean": 4.84, "with_it": 4.9}, "d_band_centre_of_the_bonded_atoms_when_clean_eV": -0.21, "largest_move_of_a_slab_atom_Å": 0.17, "wavenumbers_cm-1": "93i 58 76 85 91 122 163 173 188 207 220 248 287 301 355 422 439 456 583 863 934 974 1154 1168 1305 1344 1409 1416 2479 2766 2841 2937 2998", "structure_Å": "Mo1 0.00 0.00 2.04; C2 -0.94 -2.18 2.27; H3 -0.62 -3.25 2.04; H4 -0.17 -2.00 3.06; C5 -2.31 -2.22 2.95; H6 -2.64 -1.21 3.25; H7 -2.31 -2.87 3.84; H8 -3.10 -2.62 2.27; F9 -1.78 1.01 2.29; F10 0.67 1.20 3.36; F11 1.71 -1.15 2.24; Mo(s) -1.95 1.16 0.16; Mo(s) -1.08 -1.42 0.02; Mo(s) 0.79 1.21 0.00; Mo(s) 1.74 -1.37 0.11; Mo(s) -0.11 -3.96 0.05"}}, "run_times": ["a search for a fragment's poses with the learned potential PET-MAD (75 atoms): 407 s on 16 vCPUs (AMD EPYC).", "a search for a step's saddles with the learned potential PET-MAD (75 atoms): 1,025 s on 16 vCPUs (Intel Xeon).", "rev-vdW-DF2 search for a saddle and its ends in our DFT code, with the learned potential PET-MAD choosing the steps, 2 runs (75 atoms): 764 to 953 s each on 16 vCPUs (AMD EPYC).", "rev-vdW-DF2 relaxation of a slab in our DFT code (64 atoms): 29 s on 16 vCPUs (AMD EPYC).", "rev-vdW-DF2 single point on a slab in our DFT code, with a search for lower electronic states, 3 runs (64 to 75 atoms): 20 to 399 s each on 16 vCPUs (AMD EPYC).", "r²SCAN+rVV10 single point on a slab in our DFT code, with a search for lower electronic states, 2 runs (64 to 75 atoms): 166 to 743 s each on 16 vCPUs (AMD EPYC, Intel Xeon).", "optB88-vdW single point on a slab in our DFT code, with a search for lower electronic states, 2 runs (64 to 75 atoms): 41 to 62 s each on 16 vCPUs (AMD EPYC).", "RPBE single point on a slab in our DFT code, with a search for lower electronic states, 2 runs (64 to 75 atoms): 45 to 65 s each on 16 vCPUs (AMD EPYC, Intel Xeon).", "searches for saddles and their ends with a learned potential, and not DFT (75 atoms): 25 s on one shared H100.", "rev-vdW-DF2 force constants of an adsorbate by finite differences in our DFT code, 2 runs (75 atoms): 536 to 1,203 s each on 16 vCPUs (AMD EPYC, Intel Xeon)."]}